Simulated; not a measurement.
{"material": "amorphous Ta₇₈Ti₁₇Si₅ oxide", "family": "optical oxide films and glasses", "design": {"base": "Ta", "second": "Si", "second_percent": 5, "third": "Ti", "third_percent": 17, "fourth": null, "fourth_percent": 0}, "nominal_atomic_percent": {"O": 70.5, "Si": 1.47, "Ta": 23.01, "Ti": 5.01}, "method": "One cell of this glass, which learned potentials quenched from the melt and DFT then relaxed. One cell's values scatter about the glass's. Springs kept the hot anions from pairing. So fast a quench leaves more disorder than a real glass has, and the composition may really crystallise or unmix. VASP then calculated the cells in r²SCAN+rVV10 at one k-point, without spin. A cell counts as relaxed if no force is over 0.15 eV/Å. A learned potential proposes how the ions follow a strain or a field, and directions in which it slides are pinned. That can leave one cell's modulus a fifth too high. The moduli are Voigt's averages, an upper bound. Neighbours are counted within 1.32 times the cation's usual distance to its three nearest anions, and their means are over the cations. The mean bond length averages each kind of bond's median. The formation energy is from the elements' crystals and molecules, whose runs had their own cutoff and k-meshes, with no correction. The electrons' responses are plain r²SCAN's. The spectrum is of independent electrons on a finer mesh, with the empty bands raised by HSE06's shift. Tauc's line is fitted where α is 30,000 to 200,000 per cm, and no gap is given where it ends well below the cells' lowest transitions. The index is at 633 nm, from ε∞ in a finite field, with that spectrum's dispersion.", "check_against_measurements": {"summary": "Against measurements on dense films and bulk glasses of oxides and oxynitrides, this method's mean error, and its root-mean-square error in a change, were: density 1% low and 5% (45 cases); Young's modulus 18% low and 21% (29 cases); index 1% high and 3% (34 cases); dielectric constant κ 3% low and 37% (76 cases); Tauc gap 13% low and 23% (31 cases, and 1 with no value). Over amorphous materials of all sorts, they were 1% high and 2% for 50 bond lengths, and 1% high and 13% for 53 coordination numbers. No formation energy or thermal conductivity was compared.", "properties": {"density": {"bar": "met", "least_change_taken_as_resolved": "12%"}, "Young's modulus": {"bar": "missed, with an error in a change of 21% (23% among films), against a bar of 11% and 64% for predicting no change", "least_change_taken_as_resolved": "26%"}, "refractive index": {"bar": "missed, with an error in a change of 4.1% among films, against a bar of 3.5% and 19% for predicting no change", "least_change_taken_as_resolved": "7%"}, "dielectric constant κ": {"bar": "missed, with an error in a change of 37% (45% among films), against a bar of 15% and 90% for predicting no change", "least_change_taken_as_resolved": "57%"}, "Tauc gap": {"bar": "missed, with an error in a change of 23%, against a bar of 9% and 39% for predicting no change", "least_change_taken_as_resolved": "26%"}, "mean bond length": {"bar": "missed, with an error in a change of 2.7% among films, against a bar of 2% and 22% for predicting no change", "least_change_taken_as_resolved": "4%"}, "mean coordination number": {"bar": "missed, with an error in a change of 13% (15% among films), against a bar of 10% and 69% for predicting no change", "least_change_taken_as_resolved": "17%"}}}, "atoms_in_the_cell": {"O": 72, "Si": 1, "Ta": 24, "Ti": 5}, "density_g_per_cm3": 6.725, "youngs_modulus_gpa": 92.43, "mean_coordination": 5.467, "mean_bond_length_angstrom": 1.93, "formation_energy_ev_per_atom": -3.049, "static_dielectric_constant": 19.026, "refractive_index": 2.106, "tauc_gap_ev": 4.479, "bulk_modulus_gpa": 59.023, "shear_modulus_gpa": 37.3, "electronic_dielectric_constant": 4.245, "hse06_gap_between_levels_at_gamma_ev": 4.397, "failures": [], "structure_from_the_learned_potential": {"cubic_cell_side_angstrom": 11.276, "positions_angstrom": {"O": [[3.588, 3.109, 4.963], [5.948, 5.693, 9.486], [10.567, 2.203, 0.602], [5.439, 8.739, 4.929], [2.106, 11.178, 7.724], [7.163, 4.875, 7.135], [3.619, 10.992, 9.857], [7.708, 3.633, 9.6], [8.934, 2.991, 7.126], [5.367, 3.278, 8.561], [2.092, 9.042, 2.615], [4.952, 6.32, 6.36], [4.112, 8.978, 7.369], [6.033, 0.98, 0.302], [0.85, 11.127, 1.234], [2.123, 1.924, 11.066], [8.664, 9.594, 4.392], [1.158, 2.311, 5.688], [1.973, 8.986, 0.032], [4.589, 0.641, 6.643], [10.852, 1.03, 7.437], [3.189, 4.711, 2.301], [10.047, 5.531, 5.099], [6.2, 1.932, 3.292], [7.337, 10.059, 10.543], [3.354, 4.463, 7.4], [7.504, 7.369, 5.578], [3.235, 6.536, 9.128], [6.552, 11.101, 5.065], [0.965, 4.479, 0.591], [10.255, 4.804, 2.46], [10.909, 9.424, 3.0], [0.504, 5.879, 9.454], [3.759, 7.013, 1.453], [9.291, 0.245, 1.956], [7.136, 9.806, 1.943], [1.675, 4.942, 5.011], [1.779, 2.506, 2.571], [9.722, 10.148, 8.625], [5.807, 4.482, 1.689], [8.688, 7.869, 1.976], [4.201, 2.463, 1.314], [0.141, 7.175, 1.159], [9.25, 5.826, 8.661], [6.278, 2.567, 5.97], [7.586, 7.133, 10.937], [9.188, 4.969, 11.242], [11.271, 4.406, 7.237], [2.355, 6.885, 6.606], [5.224, 4.947, 4.382], [6.13, 7.094, 2.453], [7.491, 1.124, 8.205], [3.83, 0.739, 4.11], [1.177, 0.166, 4.109], [3.572, 6.697, 4.232], [10.14, 9.589, 0.553], [3.512, 4.215, 10.64], [7.871, 2.825, 0.925], [9.048, 0.911, 10.306], [10.438, 3.559, 9.484], [0.585, 7.649, 4.51], [5.235, 8.886, 0.386], [2.693, 9.338, 5.144], [3.73, 10.782, 0.966], [5.713, 10.727, 8.933], [7.489, 9.629, 7.319], [0.132, 9.862, 6.199], [0.518, 11.218, 9.995], [11.246, 7.011, 7.264], [1.201, 8.908, 8.716], [10.005, 2.745, 4.714], [7.693, 4.75, 4.221]], "Si": [[10.669, 4.952, 8.685]], "Ta": [[7.022, 2.903, 7.624], [5.436, 10.676, 10.875], [9.124, 2.853, 10.769], [3.895, 7.963, 5.651], [2.564, 3.473, 1.015], [7.165, 9.366, 5.504], [2.12, 0.135, 11.08], [4.294, 4.825, 9.095], [3.955, 10.759, 7.869], [2.244, 1.785, 4.217], [6.712, 5.704, 5.57], [6.054, 2.543, 1.592], [0.413, 6.238, 5.633], [3.36, 8.807, 1.252], [3.484, 4.879, 5.571], [0.251, 10.595, 7.988], [7.835, 5.618, 9.896], [0.951, 9.626, 4.495], [10.689, 2.659, 6.487], [4.742, 5.75, 2.624], [8.936, 9.661, 2.507], [1.588, 7.143, 8.427], [10.36, 0.319, 0.431], [7.929, 10.718, 8.879]], "Ti": [[0.426, 8.917, 1.331], [10.812, 5.466, 0.915], [5.411, 1.236, 4.938], [9.409, 4.306, 3.967], [6.999, 8.051, 1.209]]}}, "structure_relaxed_by_dft": {"cubic_cell_side_angstrom": 11.247, "positions_angstrom": {"O": [[3.693, 3.036, 4.928], [5.855, 5.601, 9.634], [10.548, 2.157, 0.601], [5.412, 8.742, 4.835], [2.093, 11.156, 7.693], [7.151, 5.01, 7.417], [3.608, 10.99, 9.836], [7.722, 3.582, 9.551], [8.919, 3.08, 7.081], [5.349, 3.207, 8.613], [2.037, 9.033, 2.614], [4.949, 6.31, 6.398], [4.186, 9.045, 7.309], [6.026, 0.995, 0.315], [0.812, 11.073, 1.218], [2.092, 1.918, 11.087], [8.547, 9.6, 4.316], [1.206, 2.315, 5.711], [1.953, 8.947, 0.024], [4.544, 0.836, 6.705], [10.789, 1.016, 7.393], [3.214, 4.691, 2.338], [10.137, 5.355, 5.066], [6.209, 1.938, 3.345], [7.308, 9.989, 10.498], [3.386, 4.406, 7.371], [7.445, 7.354, 5.602], [3.253, 6.501, 9.088], [6.479, 11.168, 5.196], [0.913, 4.483, 0.67], [10.06, 4.774, 2.387], [10.807, 9.397, 2.985], [0.565, 5.849, 9.46], [3.699, 6.984, 1.474], [9.192, 0.23, 1.854], [7.034, 9.766, 1.848], [1.77, 4.904, 4.965], [1.731, 2.504, 2.611], [9.71, 10.099, 8.633], [5.799, 4.449, 1.743], [8.64, 7.861, 1.831], [4.171, 2.443, 1.385], [0.119, 7.157, 1.19], [9.34, 5.769, 8.558], [6.243, 2.799, 5.977], [7.62, 7.168, 10.663], [9.119, 4.992, 11.116], [0.111, 4.367, 7.232], [2.379, 6.856, 6.584], [5.293, 4.973, 4.41], [6.138, 7.055, 2.247], [7.497, 1.111, 8.069], [3.837, 0.695, 4.139], [1.182, 0.144, 4.112], [3.623, 6.687, 4.216], [10.1, 9.551, 0.513], [3.43, 4.177, 10.661], [7.861, 2.843, 0.965], [8.983, 0.95, 10.234], [10.475, 3.516, 9.484], [0.559, 7.584, 4.484], [5.158, 8.826, 0.285], [2.647, 9.259, 5.138], [3.71, 10.755, 0.977], [5.711, 10.788, 8.922], [7.47, 9.59, 7.31], [0.091, 9.816, 6.168], [0.501, 11.216, 9.951], [0.015, 6.982, 7.239], [1.21, 8.906, 8.688], [9.994, 2.62, 4.678], [7.724, 4.698, 4.38]], "Si": [[10.728, 4.898, 8.671]], "Ta": [[7.018, 2.91, 7.66], [5.42, 10.66, 10.859], [9.117, 2.902, 10.792], [3.902, 7.95, 5.661], [2.525, 3.465, 1.072], [7.085, 9.415, 5.478], [2.105, 0.125, 11.069], [4.259, 4.758, 9.123], [3.963, 10.82, 7.857], [2.241, 1.752, 4.236], [6.733, 5.676, 5.706], [6.033, 2.532, 1.632], [0.48, 6.168, 5.622], [3.341, 8.776, 1.251], [3.558, 4.831, 5.556], [0.25, 10.548, 7.945], [7.81, 5.6, 9.67], [0.911, 9.562, 4.453], [10.664, 2.651, 6.465], [4.752, 5.769, 2.646], [8.833, 9.658, 2.428], [1.602, 7.129, 8.418], [10.304, 0.292, 0.324], [7.914, 10.693, 8.84]], "Ti": [[0.403, 8.903, 1.337], [10.719, 5.482, 0.904], [5.334, 1.386, 4.978], [9.37, 4.186, 3.951], [6.994, 8.025, 1.002]]}}, "run_times": ["melt and quench on the learned potential PET-MAD-S 1.6 (with VASP's single points, to correct its pressure), 6 runs (98 to 102 atoms): 4,480 to 5,331 s each on 4 vCPUs (AMD EPYC, Intel Xeon).", "r²SCAN+rVV10 relaxation in VASP, 6 runs (98 to 102 atoms): 539 to 2,917 s each on 16 vCPUs (AMD EPYC, Intel Xeon).", "r²SCAN response to a field in VASP, 4 runs (98 to 102 atoms): 1,662 to 3,393 s each on 16 vCPUs (AMD EPYC, Intel Xeon).", "r²SCAN+rVV10 force constants in VASP, 4 runs (98 to 102 atoms): 557 to 1,284 s each on 16 vCPUs (AMD EPYC, Intel Xeon).", "r²SCAN+rVV10 elastic constants in VASP, 6 runs (98 to 102 atoms): 967 to 2,446 s each on 16 vCPUs (AMD EPYC, Intel Xeon).", "HSE06 levels in VASP, 4 runs (98 to 102 atoms): 180 to 473 s each on 16 vCPUs (AMD EPYC, Intel Xeon).", "r²SCAN optical spectrum in VASP, 4 runs (98 to 102 atoms): 637 to 1,146 s each on 16 vCPUs (AMD EPYC, Intel Xeon)."]}